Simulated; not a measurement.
{"formula": "Nd2ScSi2", "space_group": "P4/mbm", "property": "magnetic ground state among collinear orders", "method": {"name": "r²SCAN", "program": "our DFT code", "known_error": "On metals with no moment on V to Ni or in an f shell in our tests, it told rightly whether a magnet has a net moment or is an antiferromagnet in 4 of 7, gave moments to 7 of 18 that have no magnetic order, and made weak magnets' moments several times too large. Its competing phases and elements may have used one too. Put on one zero, their energies agreed within 0.13 meV per atom in nine of ten, but about one magnetic run in fifty ended in another state."}, "notes": ["The moments are spins alone, and a site's is that within a sphere whose radius is about 0.4 of its atom's shortest bond.", "The polarisation is averaged over about 0.1 eV.", "Nd is calculated as trivalent, with its 4f electrons held in the core, so their moment and levels are left out. Its PAW file is pslibrary's, regenerated with an added f projector that was set by agreement with VASP."], "caution": "Some of these results are doubtful; see the notes after them.", "structure": {"cell": {"a": 7.391, "c": 4.428}, "sites": [["Nd", "4g", 0.1773, 0.6773, 0], ["Sc", "2b", 0, 0, 0.5], ["Si", "4h", 0.3822, 0.8822, 0.5]], "relaxed_in": "r²SCAN", "starting_structure": "a calculated one from the Materials Project"}, "values": {"magnetic_order_without_4f_moments": "ferromagnetic", "kind_of_order_is_decided_in_this_method": true, "net_moment_without_4f_moments_μB_per_formula_unit": 0.45, "magnetisation_without_4f_moments_T": 0.044, "site_moments_without_4f_moments_μB": {"Nd": 0.04, "Sc": 0.15}, "spin_polarisation_at_fermi_level_percent_without_4f_moments": 13, "list_of_orders": [{"order": "parallel spins", "energy_meV_per_magnetic_atom": 0}, {"order": "no moments", "energy_meV_per_magnetic_atom": 3.1}]}, "ground_state": {"method": "r²SCAN", "program": "our DFT code", "energy_above_hull_meV_per_atom": 0}, "notes_on_the_results": {"notes": ["By their coarse meshes of k-points, the list's energies can be several meV off.", "DFT often gives a metal weak moments, outside its 4f shells, that the real one lacks, so this one's may not be real.", "This is the lowest state found from nine collinear starts. The list's distances and energies, per Sc, are from rougher runs with fewer k-points, on the structure relaxed from parallel spins. With the two compared states relaxed and with the full k-points, the best other state lies 4.6 meV per Sc higher."]}}